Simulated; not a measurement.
{"formula": "Fe4AlGe", "space_group": "C2/m", "property": "electric field gradients and quadrupole couplings", "method": {"name": "r²SCAN", "program": "dft", "known_error": "In our tests on 74 crystals, none a known magnet or with a U, 83 quadrupole couplings lay typically 10% from the measured ones, but small ones can be far off, and in four salts with nearly degenerate d orbitals Fe's Mössbauer splittings were mostly 1.6 to 3 times too large."}, "notes": ["The gradients are for atoms at rest. Vzz is the tensor's principal value of largest size. A coupling is the size of eQVzz/h, for the isotope's tabulated quadrupole moment Q (Stone, IAEA, INDC(NDS)-0833, 2021). A site's number counts its element's sites in the structure's order.", "The gradients are those of the magnetic state, whose order, uneven filling of the orbitals or slight distortion can give a site a gradient or an asymmetry that the structure's symmetry forbids. Where it makes a site's atoms differ, the largest is given. An NQR line leaves out the hyperfine field of that order, which would split it.", "The remaining notes are on the crystal's structure and ground state.", "r²SCAN puts the magnetic metals Cr, Fe and Co too low in energy beside many of their compounds, so one that has been made can seem unstable, most of all where that element is among its competing phases.", "r²SCAN can give a metal moments that are too large, or that the real one lacks, and can choose the wrong order."], "caution": "Some of these results are doubtful; see the notes after them.", "values": {"sites": {"Fe1": {"Vzz_1e21_V_per_m2": -1.38, "asymmetry": 0.8}, "Fe2": {"Vzz_1e21_V_per_m2": -1.46, "asymmetry": 0.61}, "Al": {"Vzz_1e21_V_per_m2": 2.06, "asymmetry": 0.06, "Vzz_axis": "along c (towards a neighbouring Ge)", "isotope": "27Al", "quadrupole_coupling_size_MHz": 7.29, "highest_NQR_line_MHz": 2.19}, "Ge": {"Vzz_1e21_V_per_m2": 3.75, "asymmetry": 0.07, "isotope": "73Ge", "quadrupole_coupling_size_MHz": 17.8, "highest_NQR_line_MHz": 2.96}}}, "structure": {"cell": {"a": 8.761, "b": 4.085, "c": 5.151, "beta": 126.12}, "sites": [["Fe", "4i", 0.3312, 0, 0.0099], ["Fe", "4i", 0.3354, 0, 0.5189], ["Al", "2a", 0, 0, 0], ["Ge", "2c", 0, 0, 0.5]], "relaxed_in": "r²SCAN", "starting_structure": "a calculated one from the Alexandria database"}, "ground_state": {"method": "r²SCAN", "program": "dft", "energy_above_hull_meV_per_atom": 39, "magnetic_order": "ferromagnetic"}, "notes_on_the_results": {"notes": ["By Löwdin's projections, Al's p orbital along the axis of Vzz holds 0.74 electrons, and the two across it 0.99 each on average. These counts move charge from anions to cations, so they compare only between sites with like neighbours, and to about 0.03 electron. In our tests such counts followed large changes of a gradient, but not always those of about 10%.", "At Fe1, Fe2 and Ge, a coarser mesh of k-points may change the gradient by up to a quarter, or by 0.04 × 10²¹ V/m² where it is small.", "Where the asymmetry is near 1, Vzz's sign and axis say little."]}, "run_times": {"this_property": ["r²SCAN single point with electric field gradients, 2 runs (6 atoms, spin-polarised): 56 s (2,640 k-points) and 1.9 min (5,120 k-points) on 16 vCPUs (AMD EPYC).", "r²SCAN single point (6 atoms, 1,152 k-points, spin-polarised): 36 s on 16 vCPUs (AMD EPYC).", "Together these used 54 vCPU-minutes."]}}